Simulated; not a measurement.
{"formula": "Mn2SiO4", "space_group": "Pnma", "property": "lattice thermal conductivity", "of": {"temperature_K": 600}, "method": {"name": "the phonons' Boltzmann equation with three-phonon, four-phonon and isotope scattering but none by spins, and wave-like tunnelling between branches, on forces from r²SCAN+U", "program": "The DFT code, phono3py 4.13 and FourPhonon 1.3, with our own scripts for the force constants", "known_error": "In our test of r²SCAN near 300 K on 7 crystals with such strongly damped phonons, it was typically a factor of 1.4 from the measured value, and mostly too low. None of those was a metal or a magnet, or held hydrogen."}, "notes": ["The conductivity is a mean over directions, for the perfect lattice as it is at 0 K, whether or not that survives to this temperature.", "The force constants were fitted to the forces in 50 randomly displaced supercells, with Born charges found by perturbation theory with PBEsol+U, on the crystal as relaxed in that, with a U of 3.9 eV on Mn.", "The forces are those of the antiferromagnetic state that was calculated, at 0 K. Heat that the spins carry is left out, and so is their scattering of phonons. That scattering would lower the lattice's part, above all where the spins are disordered. In our test at 300 K, MnF₂, MnO and MnTe, and NiO and Fe₂O₃ with a U, came out at 0.7 to 1.4 times their measured conductivities, but Cr₂O₃ at 3.4 times.", "The strongest bonds set the cubic forces' share, which says little of a loosely held atom.", "The carriers' medians are weighted by the heat that each mode carries, and that of the free path needn't be the product of the other two. These medians follow whichever modes still carry the heat, so more scattering can raise them.", "Branches are counted from the lowest at each wavevector.", "The phonons' mesh has 189 wavevectors, and a listed mode's share of the heat is that of all its equivalent wavevectors together. The modes nearest Γ also stand for the longer waves that the mesh misses, so their shares, and those of the lowest frequencies, depend on the mesh. The four-phonon rates are sampled at random, so the lifetime and share of a mode that is scattered mostly that way can be far off.", "Tunnelling between branches is in the conductivity, and is left out of the shares of the heat and of the medians.", "The grains' walls are taken to scatter every phonon. The values by axis within one grain have the bulk crystal's tunnelling.", "An element's sites are numbered in the order in which the structure lists them.", "The heat capacity and the diffusivity too are the vibrations' alone.", "Wavevectors q are in the reciprocal axes of the conventional cell.", "The remaining notes are on the crystal's structure and ground state.", "In our tests on oxides of divalent Mn or Ni, the gap in r²SCAN with a U was mostly too narrow, by up to 1.8 eV.", "r²SCAN+U can choose the wrong magnetic order, or give one to a crystal that really has none."], "caution": "Some of these results are doubtful; see the notes after them.", "values": {"conductivity_W_per_m_K": 2.2, "conductivity_by_axis_W_per_m_K": {"a": 1.4, "b": 2.5, "c": 2.7}, "isotopically_pure_conductivity_W_per_m_K": 2.2, "conductivity_in_100_nm_grains_W_per_m_K": 2.0, "conductivity_by_axis_within_one_100_nm_grain_W_per_m_K": {"a": 1.3, "b": 2.3, "c": 2.4}, "frequency_below_which_heat_is_carried_in_100_nm_grains_cm-1": {"50%": 79, "90%": 425}, "percent_of_heat_by_the_lowest_three_branches_in_100_nm_grains": 47, "lattice_thermal_diffusivity_mm2_per_s": 0.68, "isochoric_heat_capacity_MJ_per_m3_K": 3.22, "heat_carriers": {"median_free_path_nm": 8.8, "median_speed_km_per_s": 3.2, "median_lifetime_ps": 2.3, "percent_of_heat_capacity_that_carries_half_the_heat": 0.64}, "frequency_below_which_heat_is_carried_cm-1": {"50%": 70, "90%": 326}, "percent_of_heat_by_frequency_cm-1": {"0 to 100": 67, "100 to 200": 18, "200 to 300": 5, "300 to 400": 1, "400 to 500": 2, "500 to 600": 1, "600 to 700": 0, "700 to 800": 0, "800 to 900": 2, "over 900": 4}, "percent_of_heat_by_branch": {"1": 18, "2": 23, "3": 8, "4": 15, "5": 4, "6": 2, "7 to 84": 30}, "modes_that_carry_the_most_heat": [{"branch": 4, "at": "q = (0, 0, 1/9)", "equivalent_wavevectors": 2, "frequency_cm-1": 59, "speed_km_per_s": 7.6, "lifetime_ps": 9.9, "percent_of_heat": 7.5}, {"branch": 2, "at": "q = (0, 1/7, 1/9)", "equivalent_wavevectors": 4, "frequency_cm-1": 42, "speed_km_per_s": 3.8, "lifetime_ps": 14, "percent_of_heat": 5.0}, {"branch": 3, "at": "q = (0, 1/7, 0)", "equivalent_wavevectors": 2, "frequency_cm-1": 53, "speed_km_per_s": 6.8, "lifetime_ps": 6.4, "percent_of_heat": 4.0}, {"branch": 4, "at": "q = (0, 1/7, 1/9)", "equivalent_wavevectors": 4, "frequency_cm-1": 76, "speed_km_per_s": 6.7, "lifetime_ps": 2.6, "percent_of_heat": 2.8}, {"branch": 2, "at": "q = (1/3, 0, 1/9)", "equivalent_wavevectors": 4, "frequency_cm-1": 47, "speed_km_per_s": 3.4, "lifetime_ps": 7.5, "percent_of_heat": 2.7}, {"branch": 1, "at": "q = (1/3, 1/7, 1/9)", "equivalent_wavevectors": 8, "frequency_cm-1": 50, "speed_km_per_s": 3.2, "lifetime_ps": 4.2, "percent_of_heat": 2.2}, {"branch": 2, "at": "q = (1/3, 1/7, 1/9)", "equivalent_wavevectors": 8, "frequency_cm-1": 54, "speed_km_per_s": 3.3, "lifetime_ps": 3.9, "percent_of_heat": 2.2}, {"branch": 4, "at": "q = (1/3, 0, 0)", "equivalent_wavevectors": 2, "frequency_cm-1": 65, "speed_km_per_s": 4.9, "lifetime_ps": 4.1, "percent_of_heat": 2.1}], "heat_capacity_weighted_anharmonic_linewidth_percent_of_frequency": 6.3, "cubic_forces_at_classical_thermal_displacements_percent_of_harmonic": 20, "four_phonon_percent_of_heat_carrying_phonons_scattering": 16, "tunnelling_percent_of_conductivity": 30}, "structure": {"cell": {"a": 10.586, "b": 6.273, "c": 4.903}, "sites": [["Mn", "4a", 0, 0, 0], ["Mn", "4c", 0.219, 0.25, 0.486], ["Si", "4c", 0.4034, 0.25, 0.9269], ["O", "4c", 0.0467, 0.25, 0.7105], ["O", "4c", 0.4063, 0.25, 0.2575], ["O", "8d", 0.164, 0.5415, 0.2867]], "relaxed_in": "r²SCAN+U (U = 1.7 eV on Mn)", "starting_structure": "a measured one from the Crystallography Open Database"}, "ground_state": {"method": "r²SCAN+U", "program": "dft", "energy_above_hull_meV_per_atom": 0, "magnetic_order": "antiferromagnetic"}, "notes_on_the_results": {"notes": ["The conductivity would be 16% higher without four-phonon scattering, and unchanged in the relaxation-time approximation.", "Our own correction for the longest sound waves, which phono3py's mesh samples poorly, gives 11% of the conductivity.", "Tunnelling isn't calculated again for the mean values without four-phonon scattering, with one isotope of each element and in grains, but is held at 0.65 W/(m K).", "By the fitted force constants, the lowest optical mode at Γ is 51 cm⁻¹, with 76% of its kinetic energy on Mn (59% on Mn1 and 16% on Mn2) and 17% on O; and the lowest mode of the waves that double the cell, at q = (1/2, 0, 0), is 44 cm⁻¹, moving the atoms mostly along b, with 60% of its kinetic energy on Mn (39% on Mn1 and 21% on Mn2), 28% on O (14% on O3) and 12% on Si.", "At 600 K its phonons are strongly damped. Heat then also shifts their frequencies, which is left out, and can change the value by a third or more.", "A separate calculation of its harmonic spectrum, by frozen waves, found no imaginary mode at its own wavevectors."]}, "run_times": {"this_property": ["Drawing of randomly displaced supercells: 3 s on 4 vCPUs (AMD EPYC).", "r²SCAN+U single point, 54 runs (spin-polarised): from 18 s (84 atoms, 4 k-points) to 2.2 min (140 atoms, 6 k-points) on 16 vCPUs (AMD EPYC), summing to 33 min.", "PBEsol+U single point (28 atoms, 36 k-points, spin-polarised): 24 s on 4 vCPUs (AMD EPYC).", "PBEsol+U single point (28 atoms, 120 k-points, spin-polarised): 17 s on 16 vCPUs (AMD EPYC).", "PBEsol+U relaxation (28 atoms, 36 k-points, spin-polarised, 5 steps): 15 s on 16 vCPUs (AMD EPYC).", "PBEsol+U single point with band energies, 2 runs (28 atoms, 120 k-points, spin-polarised): 25 s (bands at 20 k-points) and 35 s (bands at 89 k-points) on 16 vCPUs (AMD EPYC).", "PBEsol+U DFPT permittivity and Born charges with their ground state (28 atoms, 48 k-points, 192-point k-mesh for the field's response in a reduced basis, spin-polarised): 7.9 min on 16 vCPUs (AMD EPYC).", "phono3py and FourPhonon, phonon Boltzmann transport with three-phonon scattering and randomly sampled four-phonon processes, after a fit of force constants to given forces (28 atoms, 189 three-phonon q-points): 6.4 min on 16 vCPUs (AMD EPYC).", "Together these used 13 vCPU-hours."]}}